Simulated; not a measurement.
{"formula": "Sr2InNbO6", "space_group": "P2_1/c", "property": "the electronic and static permittivities, Born charges and optical vibrations at Γ", "method": {"name": "the dielectric response, starting from the crystal as relaxed in HSE06+D3", "program": "our DFT code", "run_in": "HSE06+D3", "by_quantity": ["birefringence: HSE06+D3, of the electrons alone, at long wavelengths; in size", "refractive index: HSE06+D3, of the electrons alone, at long wavelengths"], "in_general": "Perturbation theory gives the electronic permittivity and, except in most magnets, the Born charges. Where it can't take the ground state's functional, another stands in. Harmonic vibrations give the ions' part. Against measurements, r²SCAN's electronic permittivity was typically 5% off (HSE06's 2%), at worst 31% high or 66% low, and the top frequency 3%. Across 120 crystals, r²SCAN's static permittivity was typically 4% off below 20, and 21% above. Our DFT code gives the electrons' response and force constants. A repeat uses VASP. Our own scripts take slopes where runs give only forces or Berry phases, impose symmetry and sum rules, find the modes, and apply Gonze and Lee's formulas.", "caveats": ["Our DFT code calculated the response to a field and the vibrations at Γ by perturbation theory in HSE06+D3, for the relaxed crystal. The force constants come from a coarser k-mesh than usual, and are corrected by the change that r²SCAN shows between the two. The field's k-mesh was a little too coarse. So the response is corrected by two thirds of the change that r²SCAN shows from that mesh to a converged one, since HSE06's electronic permittivity changed by about that share in our tests.", "Those differ slightly, which adds to the error of any difference between the runs, and can by itself fail a check."]}, "structure": {"cell": {"a": 5.671, "b": 5.71, "c": 9.84, "beta": 125.27}, "sites": [["Sr", "4e", 0.2435, 0.0316, 0.7496], ["In", "2a", 0, 0, 0], ["Nb", "2d", 0.5, 0, 0.5], ["O", "4e", 0.1892, 0.2045, 0.4641], ["O", "4e", 0.259, 0.7246, 0.4618], ["O", "4e", 0.3314, 0.0166, 0.2605]], "relaxed_in": "HSE06+D3", "starting_structure": "a measured one from the Crystallography Open Database"}, "values": {"electronic_permittivity": 4.09, "static_permittivity": 23.1, "refractive_index": 2.022, "birefringence": 0.009, "lowest_optical_vibration_at_Γ_in_cm⁻¹": 96, "highest_vibration_at_Γ_without_the_longitudinal_shift_in_cm⁻¹": 832, "highest_vibration_at_Γ_with_the_longitudinal_shift_in_cm⁻¹": 832}, "notes_on_the_results": {"notes": ["Our DFT code calculated the response to a field and the vibrations at Γ by perturbation theory in HSE06+D3, for the relaxed crystal. The force constants come from a coarser k-mesh than usual, and are corrected by the change that r²SCAN shows between the two. The field's k-mesh was a little too coarse. So the response is corrected by two thirds of the change that r²SCAN shows from that mesh to a converged one, since HSE06's electronic permittivity changed by about that share in our tests. Uncorrected, its mean is 4.05.", "Electronic permittivity ε∞, with the ions held: 4.08 along b, and from 4.08 to 4.11 in the plane of a and c, with a mean of 4.09. Well below the gap and above the vibrations, the mean gives a refractive index of 2.022, and the birefringence is 0.009.", "Born charges in e, as means over directions: Sr +2.51, In +4.02, Nb +6.68, O1 −2.62 (principal values −4.16, −1.87 and −1.82), O2 −2.63 (principal values −4.21, −1.85 and −1.82), O3 −2.62 (principal values −4.18, −1.94 and −1.75).", "Static permittivity, with the ions free and the cell held: 24.2 along b, and from 21.1 to 24.0 in the plane of a and c, with a mean of 23.1. Of the 19.0 that the ions add to the mean, 2.55 comes from the vibration at 215 cm⁻¹ (kinetic energy 56% O and 40% In), 2.12 from that at 202 cm⁻¹ (52% O, 31% In and 13% Nb) and 1.84 from that at 209 cm⁻¹ (49% O and 44% In). The lowest vibration that adds 0.1 or more is at 101 cm⁻¹ (83% Sr), and adds 0.25. The polar vibrations' mean frequency, weighted by what each adds and taken over inverse squares, is 193 cm⁻¹.", "Optical vibrations at Γ, without the longitudinal shift, run from 96 to 832 cm⁻¹, and number 57. The lowest one's kinetic energy is 62% Sr, 13% Nb, 13% O and 12% In, and the highest one's 100% O. With the field that a long polar wave brings, the polar vibrations reach 763 cm⁻¹ at most, so the highest frequency is still the 832 of one that isn't polar."]}, "run_times": {"this_calculation": ["Our DFT code, HSE06+D3 DFPT Γ-point phonons with their ground state (20 atoms, 18 k-points): 5.5 min on 16 vCPUs (AMD EPYC).", "Our DFT code, r²SCAN DFPT Γ-point phonons with their ground state, 2 runs (20 atoms): 23 s (18 k-points) and 28 s (36 k-points) on 16 vCPUs.", "Our DFT code, HSE06 single point (20 atoms, 12 k-points): 26 s on 16 vCPUs (Intel Xeon).", "Our DFT code, HSE06 DFPT permittivity and Born charges with their ground state (20 atoms, 12 k-points): 4.4 min on 16 vCPUs (AMD EPYC).", "Our DFT code, r²SCAN DFPT permittivity and Born charges with their ground state (20 atoms, 12 k-points): 44 s on 16 vCPUs (AMD EPYC).", "Our DFT code, r²SCAN DFPT permittivity and Born charges with their ground state (20 atoms, 36 k-points, further k-points of its own for the field's response): 13 s on 16 vCPUs (Intel Xeon).", "Together these used 3.2 vCPU-hours."]}}